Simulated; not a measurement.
{"formula": "KY2MnO5", "space_group": "Immm", "property": "altermagnetism and spin splitting", "method": {"name": "r²SCAN+U (U = 1.7 eV on Mn)", "program": "dft", "known_error": "Its classing of a given order agreed with a second analysis for all 137 antiferromagnets in our tests, so it is as sure as the calculated order and structure."}, "notes": ["The remaining notes are on the crystal's structure and ground state.", "In our tests on oxides, the gap in r²SCAN with a U missed measured ones by 0.5 eV on average, and was about as often too wide as too narrow.", "r²SCAN+U can choose the wrong magnetic order, or give one to a crystal that really has none."], "structure": {"cell": {"a": 3.678, "b": 5.832, "c": 11.294}, "sites": [["K", "2a", 0, 0, 0], ["Y", "4j", 0.5, 0, 0.2871], ["Mn", "2c", 0.5, 0.5, 0], ["O", "2d", 0.5, 0, 0.5], ["O", "8l", 0, 0.2276, 0.351]], "relaxed_in": "r²SCAN+U (U = 1.7 eV on Mn)", "starting_structure": "a calculated one, made by putting other elements into a structure from the Materials Project or the Crystallography Open Database and relaxing it with the learned potential PET-OMat"}, "values": {"is_altermagnet": false, "largest_spin_moment_within_a_sphere_μB": 3.19}, "ground_state": {"method": "r²SCAN+U", "program": "dft", "energy_above_hull_meV_per_atom": 32, "magnetic_order": "antiferromagnetic"}, "notes_on_the_results": {"notes": ["In the calculated order, spins are opposed in all of the Mn–Mn pairs at 3.68 Å. The real crystal's pattern can be another.", "It isn't an altermagnet, since a translation takes one spin's atoms to the other's, which makes the two spins' bands the same at every k-point. None of the orders that were searched is one."]}}